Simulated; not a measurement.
{"property": "adsorption energy", "adsorbate": "SiH2", "adsorbate_name": "silylene", "adsorbate_formula": "H2Si", "surface": "Ru(0001), with a quarter layer of O in hcp hollows (2×2)", "series": ["Adsorption of SiHx on Ru(0001), with a quarter layer of O in hcp hollows (2×2), changing the number of H", "Adsorption of SiH2 on the metals, nitrides and oxides that meet in selective deposition, changing the surface", "Adsorption of SiH2 on Ru(0001), changing how the surface is ended"], "definition": "The energy of the slab with one adsorbate, less those of the relaxed clean slab and the free adsorbate, so that a negative one means binding. It has no zero-point, thermal or spin–orbit term.", "method": "Plane-wave PAW DFT, with a dipole correction and Gaussian smearing of 0.2 eV, extrapolated to none. r²SCAN+rVV10 relaxed the slabs at a cutoff of 570 eV with a shifted 2×2 mesh, and their energies are single points with a shifted 3×3 mesh. rev-vdW-DF2, vdW-DF2 and RPBE each relaxed the lowest structure and its references again, with no search of its own (so a looser form may be lower in it) and with the slab scaled to its own lattice, at 510 eV (570 for vdW-DF2). The free adsorbate is in a box, at Γ with 0.01 eV of smearing. The DFT code's cutoffs are the middle of a smooth edge, and its single points have its search for lower electronic states. The slab's runs have no spin.", "slab": "The slab was cut from the bulk crystal, with 4 atomic layers. The lowest 2 are held at the bulk's places. Its cell has 64 Ru and 4 O, and one adsorbate on one side, which is 0.99 per nm².", "search": "The learned potential PET-MAD with D3 and another learned potential proposed poses from 208 starts and 24 further moves. DFT took a few steps in 10 trials, and went on to relax 4. The search was for the whole molecule, and didn't look for its reactions, whose products may lie much lower. Starts were put in contact, so a barrier may lie between the gas and a structure here.", "known_errors": "This sort of face wasn't checked against measurements. On others r²SCAN+rVV10 mostly bound small adsorbates too strongly, with mean errors of 23% for atoms, radicals and CO on bare metals, 31% for other molecules there and 41% on bare conducting compounds. Against the RPA on its own structures, on Cu, Ru, Mo and TiN, r²SCAN+rVV10 bound molecules more strongly by 0.42 eV on average (44%, in 38 cases), and atoms and radicals by 0.45 eV (12%, in 17). rev-vdW-DF2 did so by 21% and 13%. In 70 random cases, two searches that were at least as thorough as this one differed by over 0.05 eV in five (by up to 1.2 eV, or about 50%), and in a sixth only one of them found a minimum with the molecule whole. So a lower structure is missed in a few per cent or more. In 25 cases, 1.3 to 2 times the area moved the energy by 0.02 eV on average (1%), and 0.19 at most. On ten metallic faces two more held layers moved CO's and O's energies by 0.06 eV on average (2%), and by 0.13 at most.", "adsorption_energy_eV": {"r²SCAN+rVV10": -4.62, "rev-vdW-DF2": -4.19, "vdW-DF2": -3.24, "RPBE": -3.71}, "agreement": "The 4 functionals agree on the sign. They span 1.38 eV, or 30% of r²SCAN+rVV10's value.", "in_r²SCAN+rVV10": {"geometry": {"about": "A bond here is a distance within 0.4 Å of the sum of two covalent radii, or 0.3 Å with H.", "binding": "Its Si is bonded to 1 O and 2 Ru of the surface; 1 of its H is bonded to 1 Ru of the surface. Within the slab 2 Ru–O bonds opened.", "bonds_to_the_surface": {"adsorbate Si (which had bonds to 2 H) to surface Ru (which had 1 O among its neighbours)": {"ang": [2.4], "bond_index_ICOBI": [0.59]}, "adsorbate Si (which had bonds to 2 H) to surface O (which had bonds to 3 Ru)": {"ang": [1.63], "bond_index_ICOBI": [0.88]}, "adsorbate Si (which had bonds to 2 H) to surface Ru": {"ang": [2.5], "bond_index_ICOBI": [0.3]}, "adsorbate H (which had bonds to 1 Si) to surface Ru": {"ang": [1.71], "bond_index_ICOBI": [0.34]}}, "height_of_its_lowest_Si_over_the_outermost_O_ang": 0.57, "its_most_changed_bonds_free_and_adsorbed_ang": {"Si–H": [[1.523, 1.749], [1.523, 1.485]]}, "angles_free_and_adsorbed_deg": {"at its bonded Si": [[90.8], [94.2]]}, "largest_move_in_the_slab_but_for_H_ang": {"O": 1.73}, "shortest_distance_to_its_periodic_images_ang": 9.16}, "parts_of_the_energy_eV": {"straining_the_slab": 2.81, "straining_the_adsorbate": 0.3, "joining_the_two_in_those_shapes": -7.73}, "rVV10's_term_within_the_whole_eV": -0.24, "bader_charges_e": {"net_on_the_adsorbate's_atoms": 1.12, "at_its_closest_bonds_before_and_after": {"surface Ru (which had 1 O among its neighbours)": [0.24, -0.27], "surface O (which had bonds to 3 Ru)": [-0.93, -1.36], "adsorbate Si (which had bonds to 2 H)": [1.39, 2.23], "adsorbate H (which had bonds to 1 Si)": [-0.7, -0.46]}}, "dipole_of_the_free_adsorbate_debye": 0.19, "work_function_clean_and_covered_eV": [5.29, 5.36], "d_band_centre_of_the_clean_site_from_the_fermi_level_eV": {"Ru": -1.81}, "vibrations": {"about": "Harmonic and unscaled. The slab is fixed but for atoms bonded to the adsorbate (unless 6.5 or more times as heavy as their partner), so some modes are partly the slab's. The zero-point change is with all of it fixed. The adsorbed list has only modes with over 12% of their kinetic energy on the adsorbate, so it may lack the Si–O stretching against the surface, in which mostly the slab's lighter atom moves. Modes against the surface are rough, and those under 100 cm⁻¹ aren't listed.", "free_per_cm": [2041, 2038, 1010], "adsorbed_per_cm": [2189, 1667, 1043, 864, 766, 569, 533, 404, 347, 229, 222, 139, 109], "change_of_zero_point_energy_on_adsorption_eV": 0.17}, "other_relaxed_structures": [{"binding": "Its Si is bonded to 3 Ru of the surface; 1 of its H is bonded to 1 Ru of the surface.", "closest_bonds": ["adsorbate Si (which had bonds to 2 H) to surface Ru (which had 1 O among its neighbours), 2.32 Å", "adsorbate Si (which had bonds to 2 H) to surface Ru (which had 1 O among its neighbours), 2.32 Å"], "energy_from_the_same_zero_eV": -4.49}, {"binding": "It is split into SiH (bonded to the surface's O and Ru) and H (bonded to the surface's Ru). Within the adsorbate 1 Si–H bond opened. Within the slab 2 Ru–O bonds opened.", "energy_from_the_same_zero_eV": -4.28}], "structure": {"about": "In Å, from the slab's nearest atom, with z along the outward normal.", "cell_ang": [[10.788, 0.0, 0.0], [-5.394, 9.343, 0.0], [0.0, 0.0, 24.0]], "adsorbate": ["Si 1.45 -0.73 -0.09", "H 1.15 -2.43 -0.34", "H 2.08 -0.92 1.25"], "nearest_atoms_of_the_slab": ["O 0.00 0.00 0.00", "Ru 1.25 -2.29 -2.04", "Ru 2.66 0.03 -2.02", "Ru -0.14 0.04 -2.04", "O -1.46 -3.87 -0.87", "Ru -0.03 -4.69 -1.99", "Ru 2.52 -4.69 -1.99", "Ru -1.47 -2.23 -2.01", "O 3.96 -3.87 -0.87", "Ru 3.96 -2.22 -1.99", "Ru 1.26 2.41 -2.06"]}}, "as_the_other_functionals_relaxed_it": {"rev-vdW-DF2": {"lattice_longer_by_percent": 0.5, "bond_from_its_Si_to_Ru_ang": 2.41}, "vdW-DF2": {"lattice_longer_by_percent": 3.6, "bond_from_its_Si_to_O_ang": 1.64}, "RPBE": {"lattice_longer_by_percent": 1.4, "bond_from_its_Si_to_Ru_ang": 2.42}}, "orbital_levels_from_the_vacuum_eV": {"about": "An empty level within 1.2 eV of the vacuum is left out.", "r²SCAN+rVV10": {"free_adsorbate": {"highest_filled": -6.02, "lowest_empty": -3.78}}}, "runs_below": "They are those on the slab with its adsorbate, and any that ran out of memory. The references' had like inputs, and are left out with their warnings. The first steps were stopped after six on purpose, which the DFT code can call a failure.", "run_times": ["relaxations with a learned potential, and not DFT (71 atoms): 13 s on one shared H100.", "search for poses with the learned potential PET-MAD-S 1.6.0 and D3 (71 atoms): 316 s on 16 vCPUs (Intel Xeon).", "r²SCAN+rVV10 first steps from several poses in the DFT code, 3 runs (71 atoms): 481 to 828 s each on 8 vCPUs (AMD EPYC, Intel Xeon).", "r²SCAN+rVV10 relaxation, 2 runs (71 atoms): 92 to 214 s each on 8 vCPUs (AMD EPYC).", "r²SCAN+rVV10 forces at displaced structures, for vibrations, in the DFT code (71 atoms): 2,124 s on 8 vCPUs (AMD EPYC).", "r²SCAN+rVV10 single point, 3 runs (71 atoms): 262 to 972 s each on 8 vCPUs (AMD EPYC, Intel Xeon).", "rev-vdW-DF2 relaxation (71 atoms): 132 s on 8 vCPUs (AMD EPYC).", "rev-vdW-DF2 single point (71 atoms): 88 s on 8 vCPUs (AMD EPYC).", "vdW-DF2 relaxation (71 atoms): 565 s on 8 vCPUs (Intel Xeon).", "vdW-DF2 single point (71 atoms): 76 s on 8 vCPUs (AMD EPYC).", "RPBE relaxation (71 atoms): 107 s on 8 vCPUs (AMD EPYC).", "RPBE single point (71 atoms): 248 s on 8 vCPUs (Intel Xeon)."]}